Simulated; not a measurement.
{"material": "VSi₂ on AlAs(001)", "family": "semiconductors under one contact", "design": {"semiconductor": "AlAs", "face": "(001)", "contact": "VSi2"}, "name": "VSi₂ on AlAs(001)", "semiconductor": "AlAs", "semiconductor_face": "(001)", "contact": "VSi2", "contact_structure": "CrSi₂ type", "contact_space_group": "P6_222", "spin": "none, so any magnetic order is left out", "terminating_element": null, "segregated_element": null, "method": "Periodic cells of alternating semiconductor and contact, each with two interfaces and its own orientation of the contact, which takes the strain. The learned potential PET-MAD chose each cell's endings and arrangement. Our DFT code then relaxed all but the semiconductor's middle in r²SCAN (PAW, 480 eV). A barrier joins r²SCAN's Fermi level to the bulk's HSE06 band edges through the electrostatic potential in that middle, with spin–orbit coupling in the valence edge. It and the interface energy are means of the cell's two interfaces. The interface energy is against the bulk semiconductor and the strained contact, whose strain energy is the learned potential's, at the chemical potentials given, which are in the middle of any range that is left free, and against the pure element for any added atoms. That with no reservoir has each cell at the potentials that favour it least, of those that the two crystals allow. A relaxation has settled once its forces are under 0.12 eV/Å and the next step promises under 0.03 eV, or once they are under 0.35 eV/Å and two steps have gained under 0.03 eV.", "check_against_measurements": {"summary": "The calculated electron barriers were compared with 84 published values, for cleanly laid metals and a few silicides on 16 semiconductors, and their difference between two semiconductors under one contact was 0.42 eV off (root mean square), or 0.38 eV without two partly finished cases. Diamond, SiC, GaN and ZnO were then set aside, as their barriers had been 0.6 to 1.2 eV off in separate checks of changing the contact, and on the other eleven it was 0.30 eV off, against 0.58 eV for predicting none, with barriers that were 0.16 eV too low on average, and nearly 0.4 eV on ZnS, ZnTe and CdTe. The difference between two contacts on one III–V crystal was worse than predicting none, and so was that between two nitrides or other such compounds on Si or Ge. On Ge, counting a later comparison, six of the seven contacts that were calculated under 0.35 eV measure 0.49 to 0.60. The ordered alloys, InAs, GaSb, AlSb, AlP, BP, BAs, BeTe, CdSe, the polar faces of CdS, compound contacts on any of these but Si and Ge, hole barriers, interface energies and the effect of changing the face are unchecked.", "properties": {"electron barrier": {"bar": "missed, with an error in a change of 0.42 eV, against a bar of 0.40 and 1.50 for predicting no change, once two partly finished cases are counted", "least_change_taken_as_resolved": "0.45 eV"}}, "failed": {"a barrier's change between two contacts on one III–V crystal": "an error in a change of 0.22 eV, against a bar of 0.40 and 0.17 for predicting no change", "a barrier's change between two nitrides or other such compounds on Si or Ge": "an error in a change of 0.36 eV, against a bar of 0.40 and 0.26 for predicting no change"}}, "notes": ["with one cell, the barrier is that of the arrangement found, and another search could give a different one", "arsenic's chemical potential is against its layers as r²SCAN relaxed them, which lie much further apart than in grey arsenic", "every interface is clean and at 0 K; the search lets the outer 3 to 4 Å of each crystal mix, which for a reactive metal can take up most or all of the contact, as that may be only 11 Å thick", "the search is short and can miss the lowest arrangement, and the barriers have no image lowering or band bending", "the k-mesh is shifted to leave out the zone's centre, so states at a band's very edge aren't sampled; a negative barrier means that the Fermi level lies in the band, and its size is rough", "VASP supplied the band edges' small steps from the k-mesh to the true extrema, and the spin–orbit shift"], "electron_barrier_eV": 1.13, "hole_barrier_eV": 0.86, "hse06_band_gap_eV": 1.99, "interface_energy_J_per_m2": 1.95, "interface_energy_with_no_reservoir_J_per_m2": 2.03, "values_are": "means over the cells", "cells_without_a_result": 0, "barrier_standard_error_eV": 0.14, "barrier_standard_error_is": "from the difference between a cell's two interfaces", "chemical_potentials_against_the_elements_eV": {"Al": -0.63, "As": -0.63, "V": -0.7, "Si": -0.35}, "cells": [{"contact_face": "(0001)", "contact_strains_percent": [6.3, 2.3], "area_angstrom2": 96.7, "formula": "Al48As48Si79V41", "electron_barrier_eV": 1.13, "hole_barrier_eV": 0.86, "interface_energy_J_per_m2": 1.95, "rough_electron_barriers_at_the_semiconductors_upper_and_lower_faces_from_the_field_in_its_middle_eV": [0.99, 1.27], "k_mesh": [4, 2, 1], "largest_force_eV_per_angstrom": 0.1, "relaxation_settled": true, "thickest_mixed_layer_angstrom": 0.1, "contact_atoms": 120, "contact_atoms_over_3.6_angstrom_from_the_semiconductors": 92, "structure_from_the_learned_potential": {"lattice_angstrom": [[-8.028, 0.0, 0.0], [-4.014, -12.041, 0.0], [-0.037, -1.479, 39.771]], "species": ["Si", "Si", "Si", "V", "Si", "Si", "Si", "V", "V", "V", "Si", "Si", "Si", "Si", "V", "V", "V", "V", "V", "V", "Si", "Si", "Si", "Si", "Si", "Si", "Si", "Si", "Si", "Si", "Al", "Al", "Al", "Al", "Al", "Al", "As", "As", "As", "As", "As", "As", "Al", "Al", "Al", "Al", "Al", "Al", "As", "As", "As", "As", "As", "As", "Al", "Al", "Al", "Al", "Al", "Al", "As", "As", "As", "As", "As", "As", "Al", "Al", "Al", "Al", "Al", "Al", "As", "As", "As", "As", "As", "As", "Al", "Al", "Al", "Al", "Al", "Al", "As", "As", "As", "As", "As", "As", "Al", "Al", "Al", "Al", "Al", "Al", "As", "As", "As", "As", "As", "As", "Al", "Al", "Al", "Al", "Al", "Al", "As", "As", "As", "As", "As", "As", "Al", "Al", "Al", "Al", "Al", "Al", "As", "As", "As", "As", "V", "As", "As", "Si", "Si", "Si", "Si", "V", "V", "V", "Si", "Si", "Si", "Si", "V", "Si", "V", "V", "V", "V", "Si", "Si", "V", "Si", "V", "Si", "Si", "Si", "Si", "Si", "Si", "Si", "Si", "Si", "Si", "Si", "Si", "Si", "Si", "Si", "Si", "Si", "V", "V", "V", "V", "V", "Si", "Si", "Si", "Si", "Si", "Si", "Si", "Si", "Si", "Si", "V", "V", "V", "V", "V", "V", "V", "V", "V", "V", "Si", "Si", "Si", "Si", "Si", "Si", "Si", "Si", "Si", "Si", "Si", "Si", "Si", "Si", "Si", "Si", "Si", "Si", "Si", "Si", "V", "V", "V", "V", "V"], "cartesian_positions_angstrom": [[-3.347, -7.226, -14.141], [-4.694, -4.8, -14.142], [-7.355, -4.795, -14.112], [-2.001, -4.824, -14.151], [-8.714, -7.231, -14.114], [-7.347, 0.026, -14.106], [-4.706, -0.008, -14.109], [-6.039, -7.201, -14.151], [-10.031, -9.632, -14.143], [-6.037, -2.39, -14.141], [-3.341, -2.432, -14.096], [-4.701, -9.59, -14.102], [-7.343, -9.651, -14.072], [-8.727, -2.371, -14.066], [-2.013, 0.011, -14.108], [-4.021, -6.012, -12.132], [-8.02, -3.6, -12.112], [-8.047, -8.429, -12.113], [-3.993, -10.744, -12.092], [-4.049, -1.279, -12.089], [-10.692, -8.374, -12.067], [-5.375, -3.65, -12.071], [-2.724, -3.693, -12.047], [-5.313, -8.332, -12.049], [-9.329, -5.992, -12.045], [-6.743, -6.031, -12.04], [-9.382, -10.842, -12.018], [-6.691, -1.188, -12.011], [-1.236, -1.085, -11.971], [-6.808, -10.922, -11.975], [-5.435, -10.18, -9.929], [-2.594, -1.869, -9.932], [-5.445, -1.912, -9.891], [-10.61, -10.127, -9.891], [-5.404, -6.08, -9.897], [-2.628, -5.974, -9.896], [-5.983, -8.104, -8.597], [-10.076, -8.031, -8.601], [-2.043, -3.946, -8.601], [-5.976, -4.014, -8.605], [-2.008, -0.002, -8.425], [-6.022, 0.0, -8.434], [-8.022, -4.006, -7.181], [-8.031, -8.038, -7.178], [-4.013, -8.054, -7.085], [-4.012, -3.987, -7.088], [-8.028, -11.979, -7.04], [-8.03, -0.064, -7.039], [-8.027, -6.021, -5.743], [-8.026, -2.067, -5.664], [-4.014, -6.021, -5.689], [-4.016, -1.985, -5.667], [-8.029, -9.978, -5.663], [-4.012, -10.059, -5.666], [-6.021, -10.034, -4.257], [-6.021, -6.021, -4.257], [-10.034, -10.034, -4.257], [-2.007, -6.021, -4.257], [-2.007, -2.007, -4.257], [-6.021, -2.007, -4.257], [-6.021, -8.028, -2.838], [-6.021, -4.014, -2.838], [-10.034, -8.028, -2.838], [-2.007, -4.014, -2.838], [-2.007, 0.0, -2.838], [-6.021, 0.0, -2.838], [-4.014, -12.041, -1.419], [-4.014, -8.028, -1.419], [-8.028, -12.041, -1.419], [-8.028, -8.028, -1.419], [-8.028, -4.014, -1.419], [-4.014, -4.014, -1.419], [-4.014, -10.034, 0.0], [-4.014, -6.021, 0.0], [-8.028, -10.034, 0.0], [-8.028, -6.021, 0.0], [-8.028, -2.007, 0.0], [-4.014, -2.007, 0.0], [-6.021, -2.007, 1.419], [-10.034, -10.034, 1.419], [-2.007, -2.007, 1.419], [-6.021, -10.034, 1.419], [-6.021, -6.021, 1.419], [-2.007, -6.021, 1.419], [-10.034, -12.041, 2.838], [-10.034, -8.028, 2.838], [-6.021, -12.041, 2.838], [-6.021, -8.028, 2.838], [-6.021, -4.014, 2.838], [-2.007, -4.014, 2.838], [-4.014, -4.014, 4.257], [-8.028, -12.041, 4.257], [-8.028, -4.014, 4.257], [-4.014, -12.041, 4.257], [-4.014, -8.028, 4.257], [-8.028, -8.028, 4.257], [-4.008, -2.019, 5.686], [-8.034, -10.027, 5.638], [-8.012, -2.028, 5.704], [-4.022, -10.024, 5.635], [-4.024, -6.017, 5.714], [-8.019, -6.014, 5.741], [-10.044, -10.087, 7.012], [-6.027, -9.954, 7.016], [-2.005, -2.067, 7.118], [-5.996, -2.047, 7.129], [-2.026, -5.973, 7.159], [-6.002, -6.008, 7.191], [-6.006, -11.97, 8.332], [-10.086, -8.113, 8.427], [-6.016, -0.004, 8.481], [-6.04, -8.06, 8.61], [-2.169, -4.0, 8.636], [-5.886, -4.002, 8.679], [-8.047, -3.976, 9.737], [-7.948, -11.879, 9.765], [-4.077, -11.928, 9.786], [-8.158, -8.074, 9.888], [-3.966, -8.182, 9.949], [-4.997, -3.984, 11.086], [-3.613, -1.85, 11.103], [-8.472, -1.846, 11.168], [-3.646, -6.126, 11.18], [-8.475, -6.039, 11.218], [-2.127, -3.936, 11.357], [-8.193, -10.039, 11.383], [-3.804, -10.185, 11.497], [-4.806, -1.474, 13.14], [-7.244, -1.558, 13.16], [-4.814, -6.332, 13.224], [-7.244, -6.252, 13.201], [-2.098, -1.539, 13.202], [-9.993, -11.095, 13.209], [-2.069, -6.117, 13.244], [-5.032, -11.2, 13.229], [-7.458, -11.283, 13.271], [-8.639, -3.87, 13.275], [-3.538, -3.941, 13.314], [-6.382, -8.878, 13.384], [-9.93, -8.602, 13.429], [-6.075, -3.902, 13.484], [-8.064, -0.274, 15.234], [-8.022, -9.831, 15.21], [-4.058, -7.491, 15.281], [-10.78, -9.919, 15.242], [-1.408, -2.697, 15.283], [-4.08, -2.646, 15.317], [-5.344, -9.896, 15.271], [-8.069, -5.084, 15.331], [-5.413, -0.282, 15.289], [-6.737, -7.472, 15.325], [-2.716, -5.032, 15.336], [-2.69, -0.332, 15.334], [-9.376, -7.354, 15.335], [-6.74, -2.606, 15.369], [-5.402, -5.172, 15.38], [-1.38, -0.231, 17.367], [-9.42, -9.871, 17.326], [-5.402, -7.483, 17.369], [-9.434, -5.041, 17.403], [-5.412, -2.65, 17.402], [-2.699, -2.693, 17.386], [-6.717, -0.279, 17.357], [-6.717, -9.924, 17.351], [-2.7, -7.512, 17.359], [-6.724, -5.088, 17.412], [-8.087, -2.668, 17.401], [-4.057, -0.256, 17.377], [-4.05, -9.897, 17.362], [-8.072, -7.488, 17.398], [-4.055, -5.076, 17.412], [-4.734, -1.454, 19.446], [-4.736, -11.09, 19.439], [-8.76, -8.704, 19.432], [-4.738, -6.29, 19.446], [-8.748, -3.865, 19.462], [-7.39, -1.456, 19.444], [-7.384, -11.097, 19.434], [-3.378, -8.696, 19.433], [-7.399, -6.289, 19.454], [-3.383, -3.869, 19.459], [-2.051, -1.459, 19.446], [-10.077, -11.095, 19.428], [-6.065, -8.698, 19.438], [-10.081, -6.29, 19.447], [-6.066, -3.869, 19.465], [-4.06, -2.664, 21.506], [-8.075, -0.259, 21.5], [-8.073, -9.898, 21.493], [-4.058, -7.493, 21.495], [-8.072, -5.08, 21.503], [-1.406, -2.685, 21.523], [-5.415, -0.281, 21.511], [-5.421, -9.922, 21.51], [-9.422, -7.517, 21.506], [-5.413, -5.106, 21.514], [-2.704, -0.233, 21.516], [-10.729, -9.87, 21.503], [-6.717, -7.469, 21.51], [-2.693, -5.057, 21.516], [-6.723, -2.636, 21.52], [-1.398, -0.234, 23.598], [-9.421, -9.881, 23.578], [-5.41, -7.463, 23.572], [-9.415, -5.04, 23.595], [-5.409, -2.646, 23.583], [-2.708, -2.705, 23.604], [-6.724, -0.291, 23.582], [-6.729, -9.939, 23.591], [-2.703, -7.521, 23.572], [-6.722, -5.101, 23.585], [-8.077, -2.67, 23.61], [-4.056, -0.265, 23.606], [-4.062, -9.902, 23.584], [-8.072, -7.491, 23.598], [-4.055, -5.076, 23.589]]}, "structure_relaxed_in_r2scan": {"lattice_angstrom": [[-8.028, 0.0, 0.0], [-4.014, -12.041, 0.0], [-0.054, -1.495, 39.871]], "species": ["Si", "Si", "Si", "V", "Si", "Si", "Si", "V", "V", "V", "Si", "Si", "Si", "Si", "V", "V", "V", "V", "V", "V", "Si", "Si", "Si", "Si", "Si", "Si", "Si", "Si", "Si", "Si", "Al", "Al", "Al", "Al", "Al", "Al", "As", "As", "As", "As", "As", "As", "Al", "Al", "Al", "Al", "Al", "Al", "As", "As", "As", "As", "As", "As", "Al", "Al", "Al", "Al", "Al", "Al", "As", "As", "As", "As", "As", "As", "Al", "Al", "Al", "Al", "Al", "Al", "As", "As", "As", "As", "As", "As", "Al", "Al", "Al", "Al", "Al", "Al", "As", "As", "As", "As", "As", "As", "Al", "Al", "Al", "Al", "Al", "Al", "As", "As", "As", "As", "As", "As", "Al", "Al", "Al", "Al", "Al", "Al", "As", "As", "As", "As", "As", "As", "Al", "Al", "Al", "Al", "Al", "Al", "As", "As", "As", "As", "V", "As", "As", "Si", "Si", "Si", "Si", "V", "V", "V", "Si", "Si", "Si", "Si", "V", "Si", "V", "V", "V", "V", "Si", "Si", "V", "Si", "V", "Si", "Si", "Si", "Si", "Si", "Si", "Si", "Si", "Si", "Si", "Si", "Si", "Si", "Si", "Si", "Si", "Si", "V", "V", "V", "V", "V", "Si", "Si", "Si", "Si", "Si", "Si", "Si", "Si", "Si", "Si", "V", "V", "V", "V", "V", "V", "V", "V", "V", "V", "Si", "Si", "Si", "Si", "Si", "Si", "Si", "Si", "Si", "Si", "Si", "Si", "Si", "Si", "Si", "Si", "Si", "Si", "Si", "Si", "V", "V", "V", "V", "V"], "cartesian_positions_angstrom": [[-3.329, -7.214, -14.164], [-4.708, -4.814, -14.163], [-7.34, -4.806, -14.138], [-2.019, -4.822, -14.2], [-8.725, -7.221, -14.141], [-7.334, 0.033, -14.117], [-4.713, -0.018, -14.118], [-6.018, -7.205, -14.203], [-10.023, -9.63, -14.208], [-6.037, -2.394, -14.205], [-3.328, -2.437, -14.138], [-4.706, -9.589, -14.139], [-7.303, -9.664, -14.102], [-8.758, -2.362, -14.097], [-2.01, 0.007, -14.149], [-4.02, -6.017, -12.149], [-8.024, -3.584, -12.159], [-8.041, -8.444, -12.164], [-3.993, -10.698, -12.102], [-4.044, -1.332, -12.1], [-10.618, -8.401, -12.082], [-5.452, -3.628, -12.081], [-2.802, -3.742, -12.066], [-5.253, -8.292, -12.066], [-9.326, -5.911, -12.038], [-6.735, -6.122, -12.04], [-9.411, -10.704, -12.031], [-6.653, -1.322, -12.027], [-1.175, -0.995, -11.96], [-6.856, -11.026, -11.962], [-5.469, -10.215, -9.94], [-2.561, -1.828, -9.943], [-5.439, -1.988, -9.891], [-10.624, -10.051, -9.892], [-5.405, -6.143, -9.895], [-2.628, -5.899, -9.896], [-5.995, -8.143, -8.577], [-10.093, -7.984, -8.587], [-2.035, -3.899, -8.578], [-5.964, -4.056, -8.586], [-2.007, -0.002, -8.383], [-6.022, 0.002, -8.488], [-8.013, -4.012, -7.177], [-8.044, -8.029, -7.177], [-4.023, -8.056, -7.075], [-4.006, -3.985, -7.074], [-8.051, -11.973, -7.045], [-8.005, -0.068, -7.044], [-8.028, -6.02, -5.734], [-8.019, -2.069, -5.661], [-4.014, -6.02, -5.678], [-4.023, -1.978, -5.661], [-8.036, -9.972, -5.662], [-4.005, -10.063, -5.661], [-6.021, -10.034, -4.257], [-6.021, -6.021, -4.257], [-10.034, -10.034, -4.257], [-2.007, -6.021, -4.257], [-2.007, -2.007, -4.257], [-6.021, -2.007, -4.257], [-6.021, -8.028, -2.838], [-6.021, -4.014, -2.838], [-10.034, -8.028, -2.838], [-2.007, -4.014, -2.838], [-2.007, 0.0, -2.838], [-6.021, 0.0, -2.838], [-4.014, -12.041, -1.419], [-4.014, -8.028, -1.419], [-8.028, -12.041, -1.419], [-8.028, -8.028, -1.419], [-8.028, -4.014, -1.419], [-4.014, -4.014, -1.419], [-4.014, -10.034, 0.0], [-4.014, -6.021, 0.0], [-8.028, -10.034, 0.0], [-8.028, -6.021, 0.0], [-8.028, -2.007, 0.0], [-4.014, -2.007, 0.0], [-6.021, -2.007, 1.419], [-10.034, -10.034, 1.419], [-2.007, -2.007, 1.419], [-6.021, -10.034, 1.419], [-6.021, -6.021, 1.419], [-2.007, -6.021, 1.419], [-10.034, -12.041, 2.838], [-10.034, -8.028, 2.838], [-6.021, -12.041, 2.838], [-6.021, -8.028, 2.838], [-6.021, -4.014, 2.838], [-2.007, -4.014, 2.838], [-4.014, -4.014, 4.257], [-8.028, -12.041, 4.257], [-8.028, -4.014, 4.257], [-4.014, -12.041, 4.257], [-4.014, -8.028, 4.257], [-8.028, -8.028, 4.257], [-3.998, -2.011, 5.676], [-8.032, -10.026, 5.634], [-8.003, -2.02, 5.7], [-4.015, -10.024, 5.641], [-4.018, -6.015, 5.7], [-8.014, -6.015, 5.731], [-10.032, -10.065, 7.025], [-6.03, -9.948, 7.019], [-1.998, -2.052, 7.112], [-5.981, -2.024, 7.125], [-2.021, -5.968, 7.149], [-5.994, -6.001, 7.181], [-6.008, -11.962, 8.341], [-10.082, -8.088, 8.433], [-6.007, 0.015, 8.49], [-6.043, -8.047, 8.595], [-2.162, -3.989, 8.613], [-5.868, -3.986, 8.649], [-8.022, -3.914, 9.704], [-7.945, -11.848, 9.792], [-4.073, -11.918, 9.799], [-8.145, -8.002, 9.903], [-3.981, -8.194, 9.946], [-4.936, -3.996, 11.029], [-3.597, -1.849, 11.11], [-8.422, -1.865, 11.158], [-3.642, -6.141, 11.178], [-8.39, -5.914, 11.199], [-2.148, -3.946, 11.36], [-8.152, -9.972, 11.37], [-3.784, -10.177, 11.504], [-4.812, -1.448, 13.137], [-7.227, -1.6, 13.16], [-4.84, -6.371, 13.222], [-7.288, -6.355, 13.224], [-2.131, -1.576, 13.195], [-9.925, -11.076, 13.261], [-2.076, -6.131, 13.253], [-5.038, -11.225, 13.217], [-7.437, -11.296, 13.263], [-8.7, -3.862, 13.302], [-3.557, -3.969, 13.299], [-6.384, -8.888, 13.38], [-9.893, -8.617, 13.41], [-6.134, -3.957, 13.456], [-8.063, -0.267, 15.246], [-8.067, -9.914, 15.254], [-4.082, -7.506, 15.315], [-10.791, -9.928, 15.252], [-1.425, -2.693, 15.298], [-4.103, -2.685, 15.31], [-5.368, -9.927, 15.259], [-8.08, -5.119, 15.315], [-5.428, -0.319, 15.308], [-6.757, -7.519, 15.336], [-2.731, -5.04, 15.329], [-2.685, -0.329, 15.332], [-9.429, -7.392, 15.353], [-6.722, -2.64, 15.365], [-5.435, -5.192, 15.367], [-1.404, -0.25, 17.387], [-9.454, -9.876, 17.355], [-5.442, -7.491, 17.392], [-9.456, -5.058, 17.412], [-5.429, -2.656, 17.413], [-2.705, -2.732, 17.397], [-6.723, -0.316, 17.375], [-6.715, -9.961, 17.37], [-2.719, -7.541, 17.384], [-6.738, -5.126, 17.419], [-8.098, -2.698, 17.404], [-4.06, -0.29, 17.393], [-4.074, -9.927, 17.37], [-8.095, -7.5, 17.414], [-4.07, -5.109, 17.414], [-4.76, -1.478, 19.474], [-4.76, -11.116, 19.469], [-8.787, -8.728, 19.458], [-4.776, -6.31, 19.474], [-8.781, -3.892, 19.488], [-7.389, -1.483, 19.47], [-7.383, -11.118, 19.461], [-3.381, -8.725, 19.463], [-7.398, -6.309, 19.479], [-3.382, -3.892, 19.484], [-2.059, -1.49, 19.47], [-10.089, -11.115, 19.452], [-6.078, -8.723, 19.47], [-10.103, -6.306, 19.47], [-6.082, -3.891, 19.478], [-4.073, -2.683, 21.553], [-8.087, -0.287, 21.548], [-8.083, -9.918, 21.537], [-4.072, -7.512, 21.538], [-8.091, -5.108, 21.549], [-1.428, -2.726, 21.564], [-5.438, -0.316, 21.55], [-5.441, -9.959, 21.55], [-9.449, -7.549, 21.542], [-5.444, -5.136, 21.551], [-2.704, -0.244, 21.555], [-10.728, -9.885, 21.542], [-6.722, -7.479, 21.547], [-2.703, -5.064, 21.555], [-6.723, -2.649, 21.556], [-1.411, -0.241, 23.654], [-9.434, -9.865, 23.63], [-5.43, -7.454, 23.626], [-9.438, -5.04, 23.648], [-5.428, -2.636, 23.643], [-2.72, -2.733, 23.658], [-6.732, -0.337, 23.64], [-6.734, -9.977, 23.643], [-2.714, -7.564, 23.624], [-6.738, -5.15, 23.636], [-8.089, -2.683, 23.659], [-4.07, -0.289, 23.655], [-4.068, -9.92, 23.631], [-8.086, -7.508, 23.641], [-4.076, -5.095, 23.635]]}}], "notes_on_the_results": {"notes": ["the search could add or remove atoms at the chemical potentials given, as if from a reservoir, and the interface energy includes what that gained; had the two crystals been their only source, with pure elements left over, the same cells would give 2.03 J/m², or less if those elements reacted in turn"]}, "run_times": ["structure search with the learned potential PET-MAD (216 atoms): 819 s on 16 vCPUs (AMD EPYC).", "r²SCAN relaxation in our DFT code (216 atoms): 544 s on 16 vCPUs (AMD EPYC).", "r²SCAN single point in our DFT code (216 atoms): 853 s on 16 vCPUs (AMD EPYC)."]}